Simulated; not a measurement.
{"formula": "MgZr2TiC", "space_group": "P4/mmm", "property": "magnetic moments under pressure", "method": {"name": "r²SCAN, from cells of slightly less and more volume with the shape and atoms relaxed, at 0 K", "program": "dft", "known_error": "In our tests of r²SCAN on three strongly magnetic metals, the net moment's fall with pressure was within 12% of the measured one in two of them, but three times too small in YFe₂, and in 29 crystals whose d ln m/d ln V was 1 or more, another meta-GGA found no magnetic order in half, and typically differed by a factor of two in the rest."}, "caution": "The crystal's structure or ground state is in some doubt; see the notes after the results.", "values": {"log_moment_slope_with_log_volume": 5.46, "hydrostatic_bulk_modulus_GPa": 126}, "structure": {"cell": {"a": 4.593, "c": 4.27}, "sites": [["Mg", "1a", 0, 0, 0], ["Zr", "2e", 0, 0.5, 0.5], ["Ti", "1c", 0.5, 0.5, 0], ["C", "1d", 0.5, 0.5, 0.5]], "relaxed_in": "r²SCAN", "starting_structure": "a calculated one from the Alexandria database"}, "ground_state": {"method": "r²SCAN", "program": "dft", "energy_above_hull_meV_per_atom": 68, "magnetic_order": "antiferromagnetic"}, "notes_on_the_results": {"notes": ["With 2% less and more volume (steps of 0.02 in ln V), and the shape and atoms relaxed, in the same magnetic order, the pressure changes by +2.61 and −2.41 GPa, which is a bulk modulus of 126 GPa. Each 1% of volume changes a by 0.32% and c by 0.36%.", "The integral of the spin density's size, which is 0.20 μB per atom, changes by −11.07% when squeezed and by +10.79% when stretched, so d ln m/d ln V is 5.46.", "The remaining notes are on the crystal's structure and ground state.", "Only some starts reach its moments, and DFT often gives such a metal moments that the real one lacks, so this one's may not be real."]}, "run_times": {"this_property": ["r²SCAN relaxation in a fixed cell, 5 runs (10 atoms, 8×8×8 k-mesh, spin-polarised, 1 step): 13 to 31 s each on 16 vCPUs (Intel Xeon), summing to 1.9 min."]}}